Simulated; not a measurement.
{"material": "amorphous B₅₀Si₅₀ oxynitride with 10% N", "nominal_atomic_percent": {"B": 18.75, "N": 6.25, "O": 56.25, "Si": 18.75}, "how_its_cells_were_made": "The learned potential PET-MAD-S 1.6 cooled 6 melts of about 96 atoms (starting temperature 3900 to 4500 K) at 110 to 120 K/ps, with its pressure corrected to DFT's, to 45% of their starting temperature, and then to 300 K in a few ps. VASP, in r²SCAN+rVV10 without spin, then relaxed each glass's atoms and volume at 0 K. Springs kept the hot anions from pairing. So fast a quench leaves more disorder than a real glass has, and the composition may really crystallise or unmix.", "caution": "Some of these results are doubtful; see the notes after them.", "cell": "Number 5 of 6. One cell's values scatter about the glass's.", "atoms_in_the_cell": {"B": 18, "N": 6, "O": 54, "Si": 18}, "structure": {"method": "A learned potential's quench, last relaxed in r²SCAN+rVV10 by our DFT code.", "cubic_cell_side_angstrom": 11.174, "positions_angstrom": {"B": [[0.15, 1.28, 8.59], [8.3, 4.85, 9.06], [1.21, 7.35, 5.02], [4.7, 6.17, 0.92], [10.94, 1.66, 1.73], [8.05, 11.12, 0.44], [4.91, 9.72, 3.81], [1.41, 8.06, 8.98], [2.52, 7.88, 7.02], [4.99, 10.9, 5.94], [6.22, 4.74, 10.63], [9.94, 1.22, 10.69], [3.61, 10.77, 10.51], [7.15, 3.79, 1.44], [4.71, 6.93, 7.58], [1.48, 0.41, 2.97], [10.47, 4.04, 8.95], [4.84, 6.1, 3.4]], "N": [[4.2, 10.12, 4.98], [2.0, 8.34, 5.72], [3.66, 7.18, 0.86], [3.91, 8.14, 7.49], [6.91, 5.0, 9.44], [3.46, 10.45, 9.09]], "O": [[9.25, 4.07, 9.59], [5.54, 0.99, 2.67], [3.58, 9.8, 0.3], [0.86, 7.45, 3.69], [2.08, 2.76, 0.01], [2.26, 10.77, 6.69], [5.23, 5.82, 2.18], [10.49, 4.05, 7.59], [1.24, 0.65, 9.08], [4.27, 9.08, 2.77], [5.4, 0.98, 5.63], [4.04, 2.84, 1.63], [0.24, 1.68, 7.3], [4.54, 6.34, 4.56], [10.21, 1.45, 9.36], [8.38, 4.37, 1.48], [2.84, 3.62, 8.68], [1.48, 7.73, 10.3], [9.28, 2.16, 6.0], [10.38, 5.45, 2.8], [2.44, 0.84, 2.06], [5.92, 8.62, 0.76], [6.47, 3.68, 0.27], [1.75, 7.2, 7.96], [0.22, 0.91, 2.8], [4.6, 2.98, 4.23], [0.88, 6.16, 5.67], [8.93, 3.53, 3.89], [6.55, 3.33, 2.57], [2.51, 5.29, 10.61], [6.28, 10.0, 3.73], [1.66, 4.94, 3.56], [4.73, 3.19, 6.94], [10.92, 1.11, 0.47], [3.77, 0.88, 10.93], [6.91, 3.07, 5.49], [2.6, 4.25, 6.08], [0.28, 3.5, 5.27], [1.09, 6.4, 1.32], [10.55, 2.95, 1.91], [8.65, 1.05, 11.08], [5.24, 5.66, 10.98], [7.81, 10.07, 10.77], [7.5, 7.59, 9.98], [0.41, 4.0, 9.71], [4.17, 5.69, 7.63], [1.73, 10.7, 4.01], [5.69, 9.27, 9.42], [1.05, 9.33, 8.61], [8.57, 5.95, 8.21], [7.72, 11.04, 1.75], [7.85, 1.04, 4.06], [6.08, 7.12, 7.72], [5.38, 10.44, 7.16]], "Si": [[8.22, 2.43, 4.82], [6.89, 0.18, 3.08], [7.15, 6.56, 8.77], [1.37, 4.7, 5.16], [0.7, 6.06, 2.83], [1.98, 3.89, 10.03], [3.57, 4.22, 7.36], [3.04, 1.8, 0.88], [4.63, 9.53, 8.25], [2.5, 9.97, 5.26], [1.99, 10.63, 8.3], [2.17, 6.69, 0.15], [9.58, 4.08, 2.54], [5.38, 2.58, 5.61], [4.35, 8.72, 1.2], [5.14, 2.55, 2.77], [10.63, 2.86, 6.51], [6.74, 8.89, 10.56]]}}, "density": {"method": "The volume that VASP's r²SCAN+rVV10 gave after the learned potential's quench.", "known_error": "It was 4% from the measured density (root mean square) in 45 oxide glasses and dense films.", "caution": "Some of these results are doubtful; see the notes after them.", "g_per_cm3": 1.96, "notes_on_the_results": {"caution": ["In this cell, 11% of the volume lies over 2.2 Å from any atom, where another cell of this glass has 2%. Such holes can put the density, the conductivity and the dielectric constants far under a dense film's."]}}, "thermal_conductivity": {"method": "Calculated by the harmonic theory of Allen and Feldman, in r²SCAN+rVV10 without spin, by our plane-wave PAW DFT code. That relaxed the cell's atoms again at its volume, to 0.003 eV/Å, and found its force constants by perturbation theory, at 500 eV and Γ. They were interpolated to 4×4×4 wavevectors, with the long-ranged forces of the Born charges. A mode's diffusivity sums its couplings to the others by the heat flux, and we gave that sum's delta function a Gaussian's standard deviation of 1.9 meV, which is four spacings of the lower half of the modes. The modes have Bose–Einstein statistics, and the structure is frozen at every temperature. Anharmonicity, the long free paths of sound waves, any electrons' heat and a film's interfaces are left out.", "known_error": "It usually reads low, and it failed its check on films. For about 55 bulk oxide glasses at room temperature, it gave a median 0.8 of the measured value, and 0.65 to 1.1 for eight in ten. About a quarter of those were measured as diffusivities, which we multiplied by our own heat capacities. For 19 oxide and nitride films the median was 0.8 too, but that range was 0.5 to 1.6, and it predicted the changes between one laboratory's films no better than assuming none. In–Zn and In–Ga–Zn oxides read 0.45 to 0.75, and no oxide of Hf or Zr could be checked. Other temperatures are nearly unchecked, and the cold values can be much lower still, as Si₃N₄'s was at 100 K.", "cautions": ["Some of these results are doubtful; see the notes after them."], "at_300_k_w_per_m_k": 0.751, "along_x_y_and_z_at_300_k_w_per_m_k": [0.73, 0.635, 0.887], "by_temperature_w_per_m_k": {"100 K": 0.375, "150 K": 0.513, "200 K": 0.614, "250 K": 0.691, "300 K": 0.751, "400 K": 0.839, "500 K": 0.899, "600 K": 0.94}, "notes_on_the_results": {"cautions": ["In this cell, some interpolated modes away from Γ are imaginary, and are left out."]}}, "dielectric_response": {"method": "Perturbation theory in r²SCAN+rVV10 by our DFT code, on a shifted 2×2×2 mesh, with the ions' part from the harmonic modes at Γ. One soft mode can dominate that part in a cell.", "known_error": "These weren't themselves checked against measurements. In 356 oxide cells both constants were a median 2% above those of a method in VASP, whose static constant erred by about 25% against measured oxides. That one was 1.6 to 1.8 times too high for five of nine films with much La or Zr, and only 0.4 to 0.6 of the four highest measured constants, those of Nb₂O₅, SrTa₂O₆, LaLuO₃ and a bismuth borate.", "electronic_dielectric_constant": 2.16, "static_dielectric_constant": 3.62, "mean_born_charges_e": {"B": 2.16, "N": -1.86, "O": -1.59, "Si": 3.24}}, "notes_on_the_results": {"caution": ["In this cell, as last relaxed in r²SCAN+rVV10 by our DFT code, boron has only two neighbours within 2 Å at 1 of 18 sites. The learned potential's fast quench often leaves such atoms, which a real glass needn't have. In r²SCAN+rVV10, cells with them typically have a harmonic mode at 1,800 to 2,100 cm⁻¹, which cells without them lack."]}, "run_times": ["r²SCAN+rVV10 relaxation, perturbation theory with a field and Allen–Feldman sums in our DFT code (96 atoms): 504 s on 16 vCPUs (AMD EPYC)."]}